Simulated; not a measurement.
{"formula": "TiCu2Au2", "space_group": "C2/m", "property": "electric field gradients and quadrupole couplings", "method": {"name": "r²SCAN", "program": "dft", "known_error": "These runs use's own PAW data, which differ from the ground state's."}, "notes": ["The gradients are for atoms at rest. Vzz is the tensor's principal value of largest size. A coupling is the size of eQVzz/h, for the isotope's tabulated quadrupole moment Q (Stone, IAEA, INDC(NDS)-0833, 2021).", "Spin–orbit coupling is left out, which can move the gradients at and beside Au. In our tests it moved some heavy elements' by next to nothing, and Bi's in Bi₂Se₃ by over half."], "caution": "Some of these results are doubtful; see the notes after them.", "structure": {"cell": {"a": 8.719, "b": 3.868, "c": 6.126, "beta": 134.52}, "sites": [["Ti", "2a", 0, 0, 0], ["Cu", "4i", 0.3934, 0, 0.1941], ["Au", "4i", 0.2083, 0, 0.6172]], "relaxed_in": "r²SCAN", "starting_structure": "a calculated one from the Alexandria database"}, "values": {"sites": {"Ti": {"Vzz_1e21_V_per_m2": 2.82, "asymmetry": 0.75, "isotope": "49Ti", "quadrupole_coupling_size_MHz": 16.8, "highest_NQR_line_MHz": 3.39}, "Cu": {"Vzz_1e21_V_per_m2": -2.25, "asymmetry": 0.47, "isotope": "63Cu", "quadrupole_coupling_size_MHz": 12.0, "highest_NQR_line_MHz": 6.21}, "Au": {"Vzz_1e21_V_per_m2": -8.26, "asymmetry": 0.7, "Vzz_axis": "at 50° to its shortest bond (to Cu)", "isotope": "197Au", "quadrupole_coupling_size_MHz": 109, "highest_NQR_line_MHz": 58.9}}}, "ground_state": {"method": "r²SCAN", "program": "dft", "energy_above_hull_meV_per_atom": 76, "magnetic_order": "none"}, "notes_on_the_results": {"notes": ["By Löwdin's projections in the DFT code, Au's d orbitals hold 9.64 electrons, and dxy + dx²−y² − (dxz + dyz)/2 − dz² is −0.02, with z along the axis of Vzz. These counts move charge from anions to cations, so they compare only between sites with like neighbours, and to about 0.03 electron. A positive imbalance makes Vzz more positive, but uneven p orbitals, which aren't counted, often outweigh it.", "The gradient at Au is less sure than the known error says. Those of linear gold(I) were 11 to 38% too small, and those of square-planar gold(III) up to 1.9 mm/s off, most of all where the measured one is near zero.", "At Ti and Cu, a coarser mesh of k-points may change the gradient by up to a quarter, or by 0.04 × 10²¹ V/m² where it is small."]}, "run_times": {"this_property": ["r²SCAN single point with electric field gradients (5 atoms, 5,625 k-points): 41 s on 16 vCPUs (Intel Xeon).", "r²SCAN single point with electric field gradients on a coarser k-mesh as a check (5 atoms, 2,592 k-points): 39 s on 4 vCPUs (Intel Xeon).", "r²SCAN single point (5 atoms, 1,200 k-points): 44 s on 4 vCPUs (Intel Xeon).", "Together these used 16 vCPU-minutes."]}}